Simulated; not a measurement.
{"formula": "CaVSb3", "space_group": "Pbcm", "property": "magnetic ground state among collinear orders", "method": {"name": "r²SCAN+rVV10", "program": "dft", "known_error": "On metals of V to Ni other than oxides and halides in our tests, it told rightly whether a magnet has a net moment or is an antiferromagnet in 82 of 96, made strong magnets' net moments 14% too large on average, and gave moments to 13 of 22 that have no magnetic order. Its competing phases and elements may have used any of our builds. Put on one zero, their energies agreed within 0.13 meV per atom in nine of ten, but about one magnetic run in fifty ended in another state."}, "notes": ["The moments are spins alone, and a site's is that within a sphere whose radius is about 0.4 of its atom's shortest bond.", "A label such as Sb2 counts that element's sites, in the structure's order.", "The values with spin–orbit coupling rest on a further run, with no atom moved and the spins started along c. All the others leave it out.", "Plain r²SCAN's moments in the antiferromagnetic metals that we tested were about right where the measured ones are large, but 1 to 2 μB too high where those are about 2 μB or less. Plain r²SCAN also gives moments, small or large, to many metals that have no magnetic order."], "caution": "Some of these results are doubtful; see the notes after them.", "values": {"magnetic_order": "antiferromagnetic", "kind_of_order_is_decided_in_this_method": true, "net_moment_μB_per_formula_unit": 0.0, "site_moments_μB": {"V": [2.11, -2.11], "Sb2": [0.09, -0.09], "Sb3": [0.05, -0.05]}, "with_spin_orbit": {"sizes_of_spin_moments_μB": {"V": 2.11}}, "without_it_on_the_same_k_points": {"sizes_of_spin_moments_μB": {"V": 2.11}}, "list_of_orders": [{"order": "the ground state's order (spins opposed in none of the V–V pairs at 3.10 Å, all at 3.90 Å and all at 11.34 Å)", "energy_meV_per_magnetic_atom": -81}, {"order": "spins opposed in none of the V–V pairs at 3.10 Å, all at 3.90 Å and none at 11.34 Å", "energy_meV_per_magnetic_atom": -81}, {"order": "spins opposed in none of the V–V pairs at 3.10 Å, half at 3.90 Å and half at 11.34 Å", "energy_meV_per_magnetic_atom": -66}, {"order": "spins opposed in all of the V–V pairs at 3.10 Å, all at 3.90 Å and all at 11.34 Å", "energy_meV_per_magnetic_atom": -48}, {"order": "parallel spins", "energy_meV_per_magnetic_atom": 0}]}, "structure": {"cell": {"a": 13.317, "b": 6.04, "c": 6.26}, "sites": [["Ca", "4d", 0.188, 0.0038, 0.25], ["V", "4c", 0.5897, 0.25, 0], ["Sb", "4c", 0.9954, 0.25, 0], ["Sb", "4d", 0.2841, 0.4917, 0.25], ["Sb", "4d", 0.4302, 0.1234, 0.25]], "relaxed_in": "r²SCAN+rVV10", "starting_structure": "a calculated one from the Alexandria database"}, "ground_state": {"method": "r²SCAN+rVV10", "program": "dft", "energy_above_hull_meV_per_atom": 12}, "notes_on_the_results": {"notes": ["By their coarse meshes of k-points, the list's energies can be several meV off.", "Spins are parallel out to 3.13 Å, and opposed in all of the V–V pairs at 3.85 Å and in all at 4.96 Å. The spins form alternating (010) layers, 3.0 Å apart.", "This is the lowest state found from 17 collinear starts. The list's distances and energies, per V, are from rougher runs with fewer k-points, on the structure relaxed from parallel spins. With the two compared states relaxed and with the full k-points, this state lies 92 meV per V below parallel spins. The list leaves out further states, from −47 up."]}}